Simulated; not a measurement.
{"formula": "Tl2MnF6", "space_group": "Fm-3m", "property": "magnetic ordering temperature, exchange couplings and magnons", "method": {"name": "r²SCAN+U (U = 1.7 eV on Mn) fit to collinear orders' energies, with a classical Monte Carlo", "program": "The DFT code and UppASD 6.0.2", "known_error": "On oxides and fluorides with a U it was mostly too low, and came within a quarter of the measured ordering temperature for 7 of 9 in our first test but only 1 of 11 in a second, where it gave 0.1 to 2 times the measured one, and it was far too high for a ferromagnetic iodide."}, "notes": ["The couplings are from the energies of collinear orders, with the relaxed crystal held. 10 runs were made, in cells of up to 36 atoms. The k-meshes have 16 to 36 points.", "The Curie–Weiss temperature is much rougher than an ordering temperature, and can have the wrong sign where couplings compete.", "A coupling's neighbours are the number of such pairs that an atom of its first site has, on average.", "With the same couplings, quantum spins S would have mean-field and Curie–Weiss temperatures (S + 1)/S times as large as these classical ones.", "With a U the couplings and magnons may still be too strong. Classical spins order too low, which can hide that in the temperature.", "The values leave out spin–orbit coupling.", "The remaining notes are on the crystal's structure and ground state.", "In our tests on five chlorides and bromides, the gap in r²SCAN with a U was up to 1.5 eV too narrow. We have tested no fluoride, whose gap may be several eV too narrow.", "r²SCAN+U can choose the wrong magnetic order, or give one to a crystal that really has none."], "caution": "Some of these results are doubtful; see the notes after them.", "structure": {"cell": {"a": 8.488}, "sites": [["Tl", "8c", 0.25, 0.25, 0.25], ["Mn", "4a", 0, 0, 0], ["F", "24e", 0.2137, 0, 0]], "relaxed_in": "r²SCAN+U (U = 1.7 eV on Mn)", "starting_structure": "a calculated one, made by putting other elements into a structure from the Materials Project or the Crystallography Open Database and relaxing it with the learned potential PET-OMat"}, "values": {"neel_temperature_K": null, "mean_field_temperature_K": 1.2, "curie_weiss_temperature_K": -3.5, "model_keeps_the_order": true, "magnon_bandwidth_meV": 0.4, "fastest_magnon_speed_km_per_s": 0.26, "mean_spins_with_what_they_induce_μB": {"Mn": 3.0}, "chief_couplings": [{"pair": "Mn–Mn", "distance_Å": 6.0, "neighbours": 12, "spins": "67% opposed", "J_meV": -0.07}]}, "ground_state": {"method": "r²SCAN+U", "program": "dft", "energy_above_hull_meV_per_atom": 6, "magnetic_order": "antiferromagnetic"}, "notes_on_the_results": {"notes": ["They are fitted to E = −Σ J e·e over pairs of unit vectors, so a positive J favours parallel spins. There are 2 couplings, out to 8.5 Å, which take in those of longer bonds. Of the couplings, 1 is too small to tell from none, and taken as none. The fit misses the energies by 0.00 meV per spin, where those energies span 0.60 meV per spin.", "All of one atom's couplings add up to: Mn +0.30 meV. In such a sum each counts as positive where it favours this order. In the model, parallel spins lie 0.60 meV per spin above this order, with the structure held.", "In the model this order is stable against every small turn, so no spiral, canting or other order lies lower.", "In a classical Monte Carlo (UppASD) it orders at 0.38 K, against 1.2 K in mean field. In two directions or three the order has next to no stiffness against a slow twist, since its couplings are weak there, or cancel. The Monte Carlo's figure then rests on what little holds the order together, and on the shape of the sample that was simulated, so it isn't given as a value. Whether and where the real crystal orders would also depend on quantum fluctuations and on the anisotropy, which is left out.", "The magnons are from linear spin-wave theory without anisotropy. The long waves' speed in the slowest direction couldn't be settled.", "The remaining notes are on the crystal's structure and ground state.", "The crystal lies 6 meV per atom above another structure of this formula, one from our own calculations in space group P-3m1."]}, "run_times": {"this_property": ["r²SCAN+U single point, 8 runs (spin-polarised): from 21 s (18 atoms, 32 k-points) to 76 s (36 atoms, 16 k-points) on 4 vCPUs (Intel Xeon), summing to 5.2 min.", "r²SCAN+U single point, 2 runs (36 atoms, 16 k-points, spin-polarised): 10 s each on 16 vCPUs (Intel Xeon).", "UppASD, classical Heisenberg Monte Carlo temperature scan with the model's ground state and spin waves (2 spins and 12 couplings per cell, supercells of some thousands of spins): 18 s on 16 vCPUs (AMD EPYC).", "Together these used 31 vCPU-minutes."]}}